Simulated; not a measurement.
{"formula": "MnNiCuGa", "space_group": "F-43m", "property": "relaxed structure and formation energy", "method": {"name": "r²SCAN", "program": "dft", "known_error": "On magnetic metals in our tests, it missed measured formation enthalpies by 0.08 eV per atom and volumes by 2% on average. Its competing phases and elements may have used any of our builds. Put on one zero, their energies agreed within 0.13 meV per atom in nine of ten, but about one magnetic run in fifty ended in another state."}, "notes": ["A learned potential took the relaxation's first steps, and DFT finished it. No distortion of lower symmetry was looked for, except any that an order of spins or orbitals brings, so the crystal may be unstable against one.", "The hull is built from a list of measured and predicted phases of these elements, in the same method. Most of those were relaxed by a learned potential and then loosely by DFT, which in a few left the potential's cell as it was.", "In our tests the cohesive energies of 22 transition metals missed by 0.4 eV per atom on average, and a compound carries its elements' errors in proportion.", "The states at the Fermi level are averaged over about 0.1 eV.", "Our list of phases has no other structure of this formula, so none was compared.", "r²SCAN can give a metal moments that are too large, or that the real one lacks, and can choose the wrong order."], "structure": {"cell": {"a": 5.835}, "sites": [["Mn", "4a", 0, 0, 0], ["Ni", "4c", 0.25, 0.25, 0.25], ["Cu", "4d", 0.75, 0.75, 0.75], ["Ga", "4b", 0.5, 0.5, 0.5]], "relaxed_in": "r²SCAN", "before_relaxation": {"source": "a calculated one from the Open Quantum Materials Database", "space_group": "F-43m", "cell": {"a": 5.849}, "sites": [["Mn", "4a", 0, 0, 0], ["Ni", "4c", 0.25, 0.25, 0.25], ["Cu", "4d", 0.75, 0.75, 0.75], ["Ga", "4b", 0.5, 0.5, 0.5]]}}, "values": {"formation_energy_eV_per_atom": -0.246, "energy_above_hull_meV_per_atom": 41, "cohesive_energy_eV_per_atom": 3.9, "band_gap_eV": 0.0, "states_at_fermi_level_per_eV_per_atom": 0.43, "unenhanced_sommerfeld_coefficient_mJ_per_K2_per_mol_of_atoms": 1.01, "density_g_per_cm3": 8.25, "volume_Å3_per_atom": 12.42, "magnetic_order": "ferromagnetic", "kind_of_order_is_decided_in_this_method": true, "net_moment_μB_per_formula_unit": 4.1, "dimensions_of_bonding": 3, "is_polar": false, "nearest_neighbours_Å": {"Mn–Cu": 2.53, "Mn–Ni": 2.53, "Ni–Ga": 2.53}, "neighbours": {"Mn": "4 Cu at 2.53 Å, 4 Ni at 2.53 Å and 6 Ga at 2.92 Å", "Ni": "4 Mn at 2.53 Å, 4 Ga at 2.53 Å and 6 Cu at 2.92 Å", "Cu": "4 Mn at 2.53 Å, 4 Ga at 2.53 Å and 6 Ni at 2.92 Å", "Ga": "4 Ni at 2.53 Å, 4 Cu at 2.53 Å and 6 Mn at 2.92 Å"}, "lowest_mixture_of_other_formulas": [{"formula": "Mn2Cu3Ga", "space_group": "R-3m", "share_of_atoms": 0.443, "formation_energy_eV_per_atom": -0.174, "structure_is_from": "the Materials Project"}, {"formula": "Ni2MnGa", "space_group": "I4/mmm", "share_of_atoms": 0.409, "formation_energy_eV_per_atom": -0.391, "structure_is_from": "the Materials Project"}, {"formula": "Ni2Ga3", "space_group": "P-3m1", "share_of_atoms": 0.114, "formation_energy_eV_per_atom": -0.426, "structure_is_from": "the Materials Project"}, {"formula": "Cu5Ga", "space_group": "P-62m", "share_of_atoms": 0.034, "formation_energy_eV_per_atom": -0.075, "structure_is_by_analogy": true}], "energy_above_that_mixture_meV_per_atom": 41}, "notes_on_the_results": {"notes": ["The formation energy is relative to antiferromagnetic δ-Mn (lower in r²SCAN than its usual form), ferromagnetic fcc Ni, fcc Cu and α-Ga."]}, "run_times": {"relaxation_and_ground_state": ["The learned potential PET-OMat, first guess at the structure, which DFT may not use (4 atoms): 8 s on 4 vCPUs (AMD EPYC).", "r²SCAN single point, 9 runs (spin-polarised): from 7 s (4 atoms, 6×6×6 k-mesh) to 75 s (16 atoms, 216 k-points, light settings) on 4 vCPUs (Intel Xeon), summing to 3.6 min.", "r²SCAN single point (16 atoms, 256 k-points, spin-polarised, light settings): 9 s on 16 vCPUs (AMD EPYC).", "r²SCAN relaxation (4 atoms, 9×9×9 k-mesh, spin-polarised, 5 steps): 15 s on 4 vCPUs (Intel Xeon).", "r²SCAN relaxation, 2 runs (spin-polarised, 5 steps): 8 s (4 atoms, 16×16×16 k-mesh) and 8 s (8 atoms, 500 k-points) on 16 vCPUs (AMD EPYC).", "r²SCAN single point with band energies (4 atoms, 16×16×16 k-mesh, bands at 145 k-points, spin-polarised): 35 s on 4 vCPUs (Intel Xeon).", "Together these used 25 vCPU-minutes."]}}